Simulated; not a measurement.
{"formula": "RbNaO", "space_group": "P4/nmm", "property": "lattice thermal conductivity", "of": {"temperature_K": 600}, "method": {"name": "the phonons' Boltzmann equation with three-phonon, four-phonon and isotope scattering, and wave-like tunnelling between branches, on forces from r²SCAN", "program": "The DFT code, phono3py 4.13 and FourPhonon 1.3, with our own scripts for the force constants", "known_error": "In our tests near 300 K, some in PBEsol, crystals that were too anharmonic for this method or had imaginary modes came out at 0.3 to 4 times the measured value."}, "notes": ["The crystal is taken as perfectly ordered, and any mixing of its elements on one kind of site, as in a solid solution, would usually lower the conductivity, and greatly if their masses differ widely.", "Wavevectors q are in the reciprocal axes of the conventional cell.", "The remaining notes are on the crystal's structure and ground state.", "The gap in r²SCAN is typically 20 to 30% too narrow, by our tests."], "caution": "Some of these results are doubtful; see the notes after them.", "values": {"conductivity_W_per_m_K": null}, "structure": {"origin_choice": 2, "cell": {"a": 4.05, "c": 6.498}, "sites": [["Rb", "2c", 0.25, 0.25, 0.357], ["Na", "2a", 0.75, 0.25, 0], ["O", "2c", 0.25, 0.25, 0.8063]], "relaxed_in": "r²SCAN", "starting_structure": "a calculated one from the Materials Project"}, "ground_state": {"method": "r²SCAN", "program": "dft", "energy_above_hull_meV_per_atom": 0, "magnetic_order": "none"}, "notes_on_the_results": {"notes": ["The conductivity isn't settled, since at 600 K the calculated widths of its phonons are on average 12.2% of their frequencies, and we trust this perturbation theory only up to 8%. Without four-phonon scattering, whose calculated rates are unsure once they are so high, the mean width would be 7.1%. The fitted force constants give no imaginary phonon.", "The solution itself came to 1.03 W/(m K), as a mean over directions. That and the figures below may be far off, and count as no values. In our tests, crystals that were too anharmonic mostly came out at 0.4 to 0.9 times their measured conductivities, but CuI at 4 times. The force constants were fitted to the forces in 108 randomly displaced supercells, with Born charges found by perturbation theory with r²SCAN.", "By direction, the solution came to 1.24 W/(m K) in the plane of a and b, and 0.61 along c.", "The heat capacity is 2.28 MJ/(m³ K). In displacements as large as classical thermal motion's, the cubic forces are 29% of the harmonic ones. The strongest bonds set that figure, which says little of a loosely held atom. Over all the modes, most of which carry little heat, the phonons' widths are on average 12.2% of their frequencies, and would be 7.1% without four-phonon scattering. Four-phonon collisions make 35% of the scattering of those that carry the heat.", "Half of the heat is carried by phonons below 111 cm⁻¹, and nine tenths below 280, in a spectrum that reaches 401. Half is carried by free paths of over 0.99 nm, in modes that hold 8.4% of the heat capacity. Half is carried by phonons that are faster than 2.2 km/s, and half by those that live longer than 0.46 ps. These medians follow whichever modes still carry the heat, so more scattering can raise them. Those figures are of the mean over directions. In the worst one, half of the heat is carried by modes that hold 0.76% of the heat capacity, and the carriers' velocities have a median component that way of 1.4 km/s, and their lifetimes a median of 1.0 ps. In the best, those are 4.9%, 1.8 km/s and 0.41 ps.", "By frequency, in steps of 50 cm⁻¹ from zero, the shares of the heat are 33, 15, 13, 17, 8, 5 and 7%, with 2% above 350. By branch, counted from the lowest at each wavevector, the first 6 carry 12, 12, 18, 4, 3 and 1%, and the other 12 together 51%.", "These are the 8 modes with the largest shares of the heat on this mesh of 2,025 wavevectors, each with its number of equivalent wavevectors, its frequency, speed and lifetime, and their joint share: branch 3 at q = (1/15, 0, 0), ×4, 23 cm⁻¹, 4.1 km/s, 9.9 ps, 3.1%; branch 3 at q = (1/15, 0, 1/9), ×8, 31 cm⁻¹, 3.9 km/s, 4.0 ps, 2.0%; branch 3 at q = (0, 0, 1/9), ×2, 21 cm⁻¹, 3.7 km/s, 14 ps, 1.9%; branch 2 at q = (1/15, 0, 0), ×4, 14 cm⁻¹, 2.4 km/s, 16 ps, 1.7%; branch 1 at q = (1/15, 0, 1/9), ×8, 15 cm⁻¹, 1.8 km/s, 13 ps, 1.4%; branch 2 at q = (1/15, 0, 1/9), ×8, 17 cm⁻¹, 2.1 km/s, 7.8 ps, 1.2%; branch 1 at q = (1/15, 0, 0), ×4, 11 cm⁻¹, 2.1 km/s, 14 ps, 1.1%; branch 3 at q = (1/15, 1/15, 1/9), ×8, 38 cm⁻¹, 3.7 km/s, 2.8 ps, 1.1%. The modes nearest Γ also stand for the longer waves that the mesh misses, so their shares, and those of the lowest frequencies, depend on the mesh. The four-phonon rates are sampled at random, so the lifetime and share of a mode that is scattered mostly that way can be far off.", "It would be 43% higher without four-phonon scattering, the same with one isotope of each element, and the same by relaxation times, which treat every collision as resisting the flow. Tunnelling between modes gives 29% of it, or 0.30 W/(m K), which is left out of the shares of the heat above. Our own correction for the longest sound waves, which phono3py's mesh samples poorly, gives 5% of the conductivity. In grains of 100 nm, whose walls scatter every phonon, it is 0.99 W/(m K), or 96% as much. Of the heat in those grains, tunnelling aside, half is carried below 121 cm⁻¹ and nine tenths below 288, and the lowest three branches carry 38%. With the bulk crystal's tunnelling, the conductivity within such a grain is 1.20 W/(m K) along a, 1.20 along b and 0.57 along c. Tunnelling isn't calculated again for the mean values without four-phonon scattering, with one isotope of each element and in grains, but is held at 0.30 W/(m K).", "By the fitted force constants, the lowest optical mode at Γ is 83 cm⁻¹, moving the atoms mostly perpendicular to c, with 41% of its kinetic energy on Na, 31% on Rb and 27% on O; and the lowest mode of the waves that double the cell, at M, is 28 cm⁻¹, moving the atoms mostly perpendicular to c, with 93% of its kinetic energy on Rb. Under 40 cm⁻¹ the fit can be off by tens of cm⁻¹, and can hide a weak instability.", "At 600 K its phonons are strongly damped. Heat then also shifts their frequencies, which is left out, and can change the value by a third or more.", "A separate calculation of its harmonic spectrum, by frozen waves, found no imaginary mode at its own wavevectors.", "The remaining notes are on the crystal's structure and ground state.", "Learned potentials relaxed some other structures of this formula and put them higher, and DFT didn't calculate them, so one may still be lower."]}, "run_times": {"this_property": ["Drawing of randomly displaced supercells: 2 s on 4 vCPUs (AMD EPYC).", "r²SCAN single point, 112 runs: from 6 s (18 atoms, 12 k-points) to 23 s (30 atoms, 12 k-points) on 4 vCPUs (AMD EPYC), summing to 24 min.", "r²SCAN DFPT permittivity and Born charges with their ground state (6 atoms, 96 k-points, further k-points of its own for the field's response): 13 s on 4 vCPUs (AMD EPYC).", "phono3py and FourPhonon, phonon Boltzmann transport with three-phonon scattering and randomly sampled four-phonon processes, after a fit of force constants to given forces (6 atoms, 2,025 three-phonon q-points): 5.3 min on 16 vCPUs (Intel Xeon).", "Together these used 3.0 vCPU-hours."]}}